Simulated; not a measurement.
{"what": "Modifying a surface, as before an etch: added H, on bare Ag(100)", "coverage": "24 H atoms in the cell, which is 18.1 per nm², or 3/2 for each (1×1) cell of the unreconstructed face", "series": "The coverage changes, through 1, 4, 8, 12, 16, 24 and 32 in the cell.", "method": "Plane-wave PAW DFT in our DFT code, with a smooth cutoff centred on 570 eV, a Γ-centred 3×3 mesh, a dipole correction, and Gaussian smearing of 0.2 eV, extrapolated to zero. Slabs and gases were relaxed in r²SCAN+rVV10. RPBE and rev-vdW-DF2 are single points on the r²SCAN+rVV10 structures and lattice, and of those only rev-vdW-DF2 has dispersion. The cell keeps the untreated lattice, so a modified layer can be strained. Energies have no zero-point, thermal or spin–orbit terms, and none is a barrier. Each slab's energy had a search for lower electronic states, spin-polarised ones included. Each gas is the lowest of a few shapes, in each functional's own lowest spin, which needn't be the measured ground state.", "starting_surface": "Ag₈₀, over 132.9 Å². The slab was cut from the bulk crystal, with 5 atomic layers. The lowest 2 are held at the bulk's places.", "search": "Basin hopping with short anneals, on the learned potentials PET-MAD-XS and PET-MAD-S (1.6), which have no spin, tried 26,001 structures, with the added atoms on the surface, in its bonds and beneath it. From the lowest, 200 more were tried on another learned potential. In at least one round the lowest there didn't count, as part of its layer had come off or stood too high. The lowest structures on like materials, at a lower coverage (repeated at other sites), at a neighbouring coverage (after a further search) and with other added elements were also tried here, first on a learned potential. The surface's own atoms could move, but none was added or lost. A structure didn't count if a molecule had come off (but for a hydride that hydrogen bonds hold), if two like added atoms had bonded, if one lay among the held atoms, or if it stood over 6 Å above the starting top. DFT calculated 20 of them and relaxed 14, with PET-MAD-S choosing the optimiser's steps. DFT ranked them without spin, apart from the few that had a search for lower states. The lowest in this cell needn't be the real surface's form, nor one that it can reach.", "known_errors": "This kind's check against measurements passed for structures, and missed for energies and levels. In r²SCAN+rVV10, 25 bond lengths of adatoms on metals, Si and Ge were off by a mean 1.3% (0.03 Å), and the commonest site was right in all 30 layers, though for I on Ni(100) the lowest structure was a rebuilt one, and not the measured overlayer. It overbound H, O, Cl and I on metals by a mean 12% of the bond to the free atom (0.41 eV in 14 cases, against a mark of 8%), and by 28% in the four with a halogen. On those 14, rev-vdW-DF2 erred by 12% and RPBE by 5%. They take the lowest calculated coverage, which can be below the measured one. In r²SCAN+rVV10, eight changes of a work function, ionisation energy or electron affinity were off by a mean 38% (0.51 eV, against a mark of 25%), and 11 of 12 measured signs were right. The largest error was 87% (2.6 eV), for O on diamond, where the search found a rebuilt layer that the real surface needn't have. Against nine measured enthalpies of reactions among main-group gases, the bare electronic energies were off by a mean 2% (0.16 eV) in r²SCAN+rVV10, 8% in RPBE, 5% in rev-vdW-DF2 and 2% in HSE06. Against four of tungsten's fluorides, which also lack spin–orbit coupling, r²SCAN+rVV10 overbound by a mean 7% (0.9 eV). Removal energies haven't been checked against measurements, and aren't etch rates. They can jump by several eV between coverages, with how well the hole heals. Of about 1,600 whose remaining atoms another calculation also reached, a fifth were over 10% lower with the rest in its lowest known form. RPBE's removal energies can be far below the others'. In one test each on Si, TiN and HfO₂, relaxing the slabs in RPBE at its own volume raised them by 1, 5 and 19% (up to 0.65 eV), which closed under a fifth of that difference. A second search, twice as hard and from another seed, ended over 0.05 eV a cell above or below the first in 3 of 78 plain overlayers, and in 33 of 76 rebuilt layers. Those 33 differed by a median 3% of the mean reaction energy (0.04 eV), and four by over 10%. On the same structures and one k-point, VASP differed from our DFT code by a mean 0.7% in both 173 reaction energies (0.01 eV) and 100 removal energies (0.03 eV). Lower structures can still have been missed. A rebuilt layer's shift of levels depends on the structure that its search ended in, which all the methods share. In 76 such layers a second search moved it by a mean 22% (0.24 eV) in r²SCAN+rVV10, and by up to 2 eV, with a change of sign. It moved 78 plain overlayers' shifts by a mean 4%, and seven of those by 0.05 to 0.5 eV.", "lowest_structure_in_r²SCAN+rVV10": "Back bonds broken in the cell: 21. Added atoms that lie beneath a neighbour: 0. Atoms other than H, N, O, S and halogens that lie over 1.2 Å from the starting places that they best match: 8 Ag (up to 1.6 Å). With so many moved, another matching of the atoms could give far fewer broken and new bonds. New bonds among the surface's own atoms: 12 Ag–Ag.", "reaction_energies_eV (negative is downhill)": [{"reaction": "1/2 H₂(g) → H(surface)", "mean_from_the_starting_surface": {"r²SCAN+rVV10": 0.28, "RPBE": 0.47, "rev-vdW-DF2": 0.35}, "methods_on_its_sign": "they agree", "mean_from_16_to_24_in_the_cell": {"r²SCAN+rVV10": 0.46, "RPBE": 0.64, "rev-vdW-DF2": 0.52}}, {"reaction": "H(g) → H(surface)", "mean_from_the_starting_surface": {"r²SCAN+rVV10": -2.06, "RPBE": -1.82, "rev-vdW-DF2": -2.08}, "methods_on_its_sign": "they agree"}], "taking_off_an_atom": {"about": "The energy to take one atom of the surface into the gas, alone or with ligands from within 5 Å. PET-MAD-S ranked up to 12 unlike atoms that have enough within that reach, mostly with only their own and the nearest others, and DFT relaxed what the easiest of those left behind. That had no further search, so each value is an upper bound on its reaction's energy in this cell. A lone atom was taken from a modified site. Bonds and moves are net changes, since a like atom can drop into the hole. Only these products were tried.", "from_this_surface": [{"leaves_as": "Ag(g)", "its_unpaired_electrons_in_r²SCAN+rVV10": 1, "energy_eV": {"r²SCAN+rVV10": 3.56, "RPBE": 2.21, "rev-vdW-DF2": 3.12}, "methods_on_the_sign": "they agree", "bonds_cut": {"Ag–Ag": 6, "Ag–H": 3}, "net_bonds_gained_by_the_rest": {"Ag–H": 4}, "atoms_tried": 6, "largest_move_of_the_rest_Å": 1.41}, {"leaves_as": "AgH(g)", "its_unpaired_electrons_in_r²SCAN+rVV10": 0, "energy_eV": {"r²SCAN+rVV10": 2.94, "RPBE": 1.53, "rev-vdW-DF2": 2.42}, "methods_on_the_sign": "they agree", "bonds_cut": {"Ag–Ag": 8, "Ag–H": 4}, "its_ligands": "It had 1 of its 1 ligand already.", "atoms_tried": 8, "largest_move_of_the_rest_Å": 0.96}], "from_the_starting_surface": [{"leaves_as": "Ag(g)", "its_unpaired_electrons_in_r²SCAN+rVV10": 1, "energy_eV": {"r²SCAN+rVV10": 3.69, "RPBE": 2.36, "rev-vdW-DF2": 3.23}, "methods_on_the_sign": "they agree", "bonds_cut": {"Ag–Ag": 8}, "atoms_tried": 1, "largest_move_of_the_rest_Å": 0.04}]}, "the_modified_layer": {"about": "All in r²SCAN+rVV10, as means over each group. For the surface's own atoms, two numbers are the values before and after the modification. Bonds are judged by distance. A back bond joins two of the starting surface's atoms, other than H and terminal groups, and counts as broken once it's 25% longer or another atom has gone into it. ICOHP (more negative for a stronger covalent bond, and not a bond energy) and the bond order ICOBI come from our DFT code's own, still provisional projection, and compare only between bonds of the same elements. Bader's charges are left out where their basins are in doubt. Löwdin's depend on the projection, and show only trends.", "added_atoms": [{"atoms": "14 H, bonded to 3 Ag", "height_over_those_Å": 0.55, "Bader_charge_e": -0.26, "Löwdin_charge_e": -0.4, "H–Ag": {"length_Å": 1.887, "range_Å": [1.82, 2.01], "ICOHP_eV": -1.3, "ICOBI": 0.18}}, {"atoms": "8 H, bonded to 5 Ag", "height_over_those_Å": 0.35, "Bader_charge_e": -0.23, "Löwdin_charge_e": -0.39, "H–Ag": {"length_Å": 2.065, "range_Å": [2.04, 2.12], "ICOHP_eV": -0.78, "ICOBI": 0.1}}, {"atoms": "2 H, bonded to 4 Ag", "height_over_those_Å": 0.46, "Bader_charge_e": -0.26, "Löwdin_charge_e": -0.41, "H–Ag": {"length_Å": 1.986, "range_Å": [1.92, 2.17], "ICOHP_eV": -1.02, "ICOBI": 0.14}}], "lowest_and_highest_added_atom_over_the_starting_top_Å": [-2.02, 1.16], "mean_distance_to_the_nearest_like_added_atom_Å": {"H": 2.86}, "the_surface's_atoms": [{"atoms": "8 Ag, bonded to 1 H of the added atoms", "rise_Å": -0.03, "Bader_charge_e": [0.0, 0.05], "change_of_Löwdin_charge_e": 0.05, "back_bonds_an_atom": {"before": 12.0, "kept": 12.0}, "kept_back_bonds": {"to": "Ag", "length_Å": [2.884, 2.907], "ICOHP_eV": [-0.61, -0.56], "ICOBI": [0.085, 0.078]}}, {"atoms": "14 Ag, bonded to 2 H of the added atoms", "rise_Å": 0.06, "Bader_charge_e": [0.02, 0.11], "change_of_Löwdin_charge_e": 0.14, "back_bonds_an_atom": {"before": 12.0, "kept": 11.0, "broken": 1.0}, "kept_back_bonds": {"to": "Ag", "length_Å": [2.877, 2.931], "ICOHP_eV": [-0.59, -0.51], "ICOBI": [0.084, 0.076]}}, {"atoms": "18 Ag, bonded to 3 H of the added atoms", "rise_Å": 0.44, "Bader_charge_e": [-0.02, 0.23], "change_of_Löwdin_charge_e": 0.41, "back_bonds_an_atom": {"before": 8.4, "kept": 6.9, "broken": 1.6, "new": {"Ag": 1.3}}, "kept_back_bonds": {"to": "Ag", "length_Å": [2.872, 2.991], "ICOHP_eV": [-0.65, -0.45], "ICOBI": [0.102, 0.071]}}], "broken_back_bonds_in_the_cell": 21}, "levels_eV": {"work_function_before_and_after": {"r²SCAN+rVV10": [4.28, 4.78], "RPBE": [4.05, 4.52], "rev-vdW-DF2": [4.53, 4.92]}, "its_change": {"r²SCAN+rVV10": 0.5, "RPBE": 0.47, "rev-vdW-DF2": 0.4}}, "other_structures": {"others_that_r²SCAN+rVV10_relaxed_to_within_0.01_to_0.2_eV_a_cell": 4, "some_with_other_sites_or_bonds (which needn't be the next lowest)": [{"r²SCAN+rVV10_energy_above_this_one_eV_a_cell": 1.12, "added_atoms": "8 H bonded to 2 Ag; 8 H bonded to 4 Ag; 4 H bonded to 5 Ag; 4 H bonded to 6 Ag, with at least one of those over 0.6 Å above it. Broken bonds of the surface's own: 0."}]}, "structure": {"about": "Relaxed in r²SCAN+rVV10, in Cartesian Å, and without its 32 deepest atoms.", "cell": [[11.53, 0.0, 0.0], [0.0, 11.53, 0.0], [0.0, 0.0, 28.0]], "added": ["H 10.16 8.93 11.29", "H 1.40 3.16 11.29", "H 7.14 8.94 11.27", "H 4.41 3.17 11.25", "H 10.12 3.20 11.22", "H 1.43 8.97 11.20", "H 7.17 3.21 11.16", "H 4.38 8.98 11.15", "H 5.72 6.23 11.14", "H 5.82 0.47 11.14", "H 11.48 0.43 11.09", "H 2.88 0.36 11.07", "H 0.05 6.19 11.07", "H 8.65 6.12 11.05", "H 2.88 5.99 10.41", "H 8.65 0.22 10.40", "H 10.09 4.34 8.13", "H 1.44 10.11 8.12", "H 4.33 10.11 8.11", "H 7.20 4.35 8.11", "H 10.10 10.11 8.11", "H 7.19 10.11 8.11", "H 1.43 4.35 8.11", "H 4.33 4.34 8.10"], "others": ["Ag 0.03 4.34 10.86", "Ag 11.53 10.12 10.86", "Ag 5.80 10.16 10.86", "Ag 5.75 4.40 10.85", "Ag 8.66 9.87 10.85", "Ag 8.66 4.26 10.85", "Ag 2.89 4.11 10.85", "Ag 2.90 10.03 10.84", "Ag 1.44 1.37 10.38", "Ag 10.09 7.15 10.38", "Ag 7.21 7.14 10.38", "Ag 4.33 1.37 10.38", "Ag 10.10 1.48 10.34", "Ag 4.33 7.24 10.34", "Ag 1.43 7.25 10.34", "Ag 7.20 1.48 10.33", "Ag 8.65 0.02 8.25", "Ag 2.88 5.78 8.25", "Ag 5.78 8.62 8.19", "Ag 5.75 2.86 8.19", "Ag 8.65 5.79 8.19", "Ag 2.88 2.81 8.19", "Ag 2.88 0.02 8.19", "Ag 8.65 8.57 8.19", "Ag 0.02 2.85 8.19", "Ag 11.51 8.62 8.19", "Ag 11.52 5.81 8.18", "Ag 0.01 0.04 8.18", "Ag 5.75 0.05 8.17", "Ag 5.78 5.81 8.17", "Ag 2.88 8.61 8.17", "Ag 8.65 2.85 8.17", "Ag 1.44 7.20 6.10", "Ag 10.08 1.44 6.10", "Ag 7.21 1.44 6.10", "Ag 4.32 7.20 6.10", "Ag 10.09 7.21 6.08", "Ag 1.44 1.44 6.08", "Ag 7.21 7.21 6.08", "Ag 4.32 1.44 6.08", "Ag 1.45 4.33 6.05", "Ag 7.21 10.09 6.05", "Ag 10.08 10.10 6.05", "Ag 4.32 4.33 6.05", "Ag 10.09 4.32 6.04", "Ag 7.20 4.32 6.04", "Ag 1.44 10.08 6.04", "Ag 4.32 10.09 6.04"]}, "second_search": {"method": "A random sample of series was searched again, twice as hard and from another seed, with the same DFT. The rest of this record is the first search's.", "lowest_structure_in_r²SCAN+rVV10": "Back bonds broken in the cell: 20. Added atoms that lie beneath a neighbour: 0. Atoms other than H, N, O, S and halogens that lie over 1.2 Å from the starting places that they best match: 8 Ag (up to 1.6 Å). With so many moved, another matching of the atoms could give far fewer broken and new bonds. New bonds among the surface's own atoms: 12 Ag–Ag.", "mean_energy_of 1/2 H₂(g) → H(surface), eV": {"r²SCAN+rVV10": 0.28, "RPBE": 0.47, "rev-vdW-DF2": 0.35}, "change_of_the_work_function_eV": {"r²SCAN+rVV10": 0.5, "RPBE": 0.47, "rev-vdW-DF2": 0.4}}, "run_times": ["r²SCAN+rVV10 relaxation of the starting surface in our DFT code, with other functionals' single points (80 atoms): 1,541 s on 16 vCPUs (AMD EPYC).", "r²SCAN+rVV10 relaxations of a gas in our DFT code, with other functionals' single points, 4 runs (1 to 2 atoms): 29 to 164 s each on 8 vCPUs (AMD EPYC).", "relaxations with the treatment undone, on the learned potential PET-MAD-S (1.6): 21 s on 32 vCPUs (AMD EPYC 9755).", "r²SCAN+rVV10 relaxations of the surfaces that products leave behind, in our DFT code, with other functionals' single points, 2 runs (79 to 103 atoms): 731 to 5,824 s each on 32 vCPUs (AMD EPYC, Intel Xeon Platinum 8488C).", "basin hopping on the learned potentials PET-MAD-XS and PET-MAD-S (1.6), 5 runs (104 atoms): 2,267 to 6,779 s each on 16 vCPUs (AMD EPYC, Intel Xeon).", "random changes to structures, with no calculation, 3 runs: 6 to 8 s each on 4 vCPUs (AMD EPYC).", "relaxations with a learned potential, and not DFT, 5 runs (104 atoms): 6 to 45 s each on one shared H100.", "r²SCAN+rVV10 relaxations of a coverage's candidates in our DFT code, with other functionals' single points, 2 runs (104 atoms): 11,029 to 11,344 s each on 32 vCPUs (AMD EPYC 9755, Intel Xeon 6975P-C)."]}